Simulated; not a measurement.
{"formula": "K2TeO2F4", "space_group": "I4/m", "property": "Bader charges", "method": {"name": "r²SCAN, with Bader's analysis of the density", "program": "our DFT code", "known_error": "In our tests on over 100 crystals, our DFT code's and VASP's mean charges of an element differed by 0.01 e in the median, and by about 0.3 e at most, in perchlorates, where our DFT code's match a calculation with all the electrons."}, "notes": ["A Bader charge is not an oxidation state: in a salt it's usually smaller, and in an alloy it also counts how the atoms share the space.", "Our own script averages the atoms' charges, and gives any maximum of the density on a bond between two like atoms of a non-metal or metalloid to those atoms.", "The values leave out spin–orbit coupling.", "The remaining notes are on the crystal's structure and ground state.", "The gap in r²SCAN is typically 20 to 30% too narrow, by our tests."], "values": {"mean_charges_e": {"K": 0.9, "Te": 3.52, "O": -1.18, "F": -0.74}, "mean_basin_volumes_Å3": {"K": 20.1, "Te": 8.4, "O": 18.4, "F": 16.1}}, "structure": {"cell": {"a": 5.675, "c": 9.544}, "sites": [["K", "4d", 0, 0.5, 0.25], ["Te", "2a", 0, 0, 0], ["O", "4e", 0, 0, 0.1896], ["F", "8h", 0.1688, 0.2973, 0]], "relaxed_in": "r²SCAN", "starting_structure": "a calculated one, made by putting other elements into a structure from the Materials Project or the Crystallography Open Database and relaxing it with the learned potential PET-OMat"}, "ground_state": {"method": "r²SCAN", "program": "our DFT code", "energy_above_hull_meV_per_atom": 0, "magnetic_order": "none"}, "notes_on_the_results": {"notes": ["The basins leave out 2% of the cell, where the density is under 0.001 electrons per bohr³."]}, "run_times": {"this_property": ["Our DFT code, r²SCAN single point with Bader charges (9 atoms, 245 k-points): 11 s on 4 vCPUs (Intel Xeon)."]}}